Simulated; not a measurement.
{"formula": "K2HgBr4", "space_group": "Pbam", "property": "spin–orbit splittings at the band edges", "method": {"name": "r²SCAN with spin–orbit coupling", "program": "dft", "known_error": "In our tests on 11 semiconductors with no atom heavier than tellurium, r²SCAN's split-off energies were typically 5% under the measured ones (in Carrier and Wei, arXiv:cond-mat/0403409), while its gaps are usually too narrow, and its spin splittings have had only one test against measurement (Sakano et al., arXiv:1205.3005)."}, "notes": ["The bands, and so the gap, were made self-consistent with spin–orbit coupling, with no atom moved.", "The crystal has an inversion, which with time reversal keeps every level twofold, so no band's spins are split.", "Coordinates of k are in the reciprocal axes of the conventional cell.", "The remaining notes are on the crystal's structure and ground state.", "The gap of a halide in r²SCAN+rVV10 is typically 25 to 35% too narrow, by our tests."], "structure": {"cell": {"a": 8.118, "b": 12.317, "c": 4.579}, "sites": [["K", "4g", 0.0932, 0.3213, 0], ["Hg", "2b", 0, 0, 0.5], ["Br", "4g", 0.2298, 0.0604, 0], ["Br", "4h", 0.1211, 0.8049, 0.5]], "relaxed_in": "r²SCAN+rVV10", "starting_structure": "a guess, made by putting other elements into another crystal's structure, and relaxing or resizing it with learned potentials"}, "values": {"r²SCAN_gap_without_the_coupling_eV": 2.26, "r²SCAN_gap_with_the_coupling_eV": 2.23, "valence_top_at": "zone-boundary point k = (0, 0, 0.5)", "conduction_bottom_at": "Γ", "valence_spin_splitting_meV": 0, "valence_spin_splitting_coefficient_α_eV_Å": 0, "conduction_spin_splitting_meV": 0, "conduction_spin_splitting_coefficient_α_eV_Å": 0}, "ground_state": {"method": "r²SCAN+rVV10", "program": "dft", "energy_above_hull_meV_per_atom": 11, "magnetic_order": "none"}, "notes_on_the_results": {"notes": ["Without the coupling, neither edge is a threefold level that lies clear of the other bands, so no split-off energy is given."]}, "run_times": {"this_property": ["r²SCAN single point, 2 runs (14 atoms): 18 s (24 k-points) and 35 s (96 k-points) on 4 vCPUs (Intel Xeon).", "r²SCAN single point with band energies (14 atoms, 24 k-points, bands at 44 k-points): 12 s on 16 vCPUs (Intel Xeon).", "r²SCAN single point with band energies (14 atoms, 24 k-points, bands at 15 k-points): 23 s on 4 vCPUs (Intel Xeon).", "r²SCAN+SOC single point with band energies (14 atoms, 24 k-points, with a search for the band edges over many further k-points): 9 s on 16 vCPUs (AMD EPYC).", "Together these used 11 vCPU-minutes."]}}